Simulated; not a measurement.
{"formula": "C2H14Mn2N2O10P2", "space_group": "P1", "property": "piezoelectric response", "method": {"name": "r²SCAN+U+rVV10 (U = 1.7 eV on Mn), from the Berry phases and stresses of strained cells, the Born charges and the vibrations at Γ, at 0 K, with those charges from Berry phases, and with the electronic permittivity in HSE06, in its magnetic order", "program": "dft", "known_error": "In our tests of r²SCAN on three crystals like wurtzite, d₃₃ was 2 to 20% from the measured one, and a soft crystal's coefficients, or those whose electrons' and atoms' parts largely cancel, can be much further off; none of those tests was on a magnet."}, "notes": ["Perturbation theory here doesn't take r²SCAN with spin, so the electronic permittivity, on which k² and g rest in part, is HSE06's. In our tests HSE06's electronic permittivity was 5% below the measured one in MnO, and 7 to 25% below PBEsol+U's in four oxides. The H nuclei's zero-point motion is left out, and can change the response greatly where a hydrogen bond is short or a group of atoms turns easily.", "The coefficients are the independent ones of one domain, in Voigt's notation, with x along a and y in the plane of a and b. e is for a held strain, and d for a free crystal. Both change sign in the inverted crystal.", "The remaining notes are on the crystal's structure and ground state.", "In our tests on oxides of divalent Mn or Ni, the gap in r²SCAN with a U was mostly too narrow, by up to 1.8 eV.", "r²SCAN+U+rVV10 can choose the wrong magnetic order, or give one to a crystal that really has none."], "values": {"largest_longitudinal_e_C_per_m2": 0.35, "largest_longitudinal_d_pC_per_N": 10.4, "largest_shear_d_pC_per_N": 16.4, "size_of_hydrostatic_d_pC_per_N": 6.0, "largest_longitudinal_g_mV_m_per_N": 150, "largest_thickness_coupling_k2_percent": 3.4, "largest_shear_thickness_coupling_k2_percent": 6.7, "largest_clamped_film_e31f_C_per_m2": 0.44, "largest_harvesting_figure_GPa": 2.9, "e_C_per_m2": {"e11": -0.03, "e12": -0.35, "e13": -0.18, "e14": 0.05, "e15": -0.05, "e16": -0.19, "e21": 0.13, "e22": -0.09, "e23": 0.05, "e24": 0.01, "e25": 0.0, "e26": -0.12, "e31": -0.02, "e32": 0.08, "e33": 0.1, "e34": -0.01, "e35": -0.11, "e36": -0.02}, "d_pC_per_N": {"d11": -1.1, "d12": -4.3, "d13": -0.5, "d14": 9.2, "d15": -1.4, "d16": -13.5, "d21": 0.6, "d22": -2.1, "d23": 1.0, "d24": 2.9, "d25": 1.4, "d26": -7.0, "d31": -1.6, "d32": 0.8, "d33": 1.2, "d34": -0.1, "d35": -5.9, "d36": -0.5}}, "structure": {"cell": {"a": 4.886, "b": 5.759, "c": 9.879, "alpha": 77.82, "beta": 87.87, "gamma": 85.13}, "sites": [["N", "1a", 0, 0, 0], ["N", "1a", 0.4366, 0.487, 0.9043], ["H", "1a", 0.06, 0.4513, 0.281], ["H", "1a", 0.1515, 0.0295, 0.0651], ["H", "1a", 0.2885, 0.4648, 0.8372], ["H", "1a", 0.4391, 0.0925, 0.6361], ["H", "1a", 0.4407, 0.3413, 0.9892], ["H", "1a", 0.453, 0.6863, 0.0588], ["H", "1a", 0.4763, 0.8533, 0.8857], ["H", "1a", 0.5528, 0.8353, 0.6187], ["H", "1a", 0.6279, 0.4757, 0.8531], ["H", "1a", 0.8102, 1.0078, 0.0505], ["H", "1a", 0.9563, 0.7199, 0.2761], ["H", "1a", 0.9631, 0.6326, 0.0238], ["H", "1a", 0.9907, 0.1434, 0.9136], ["H", "1a", 0.9896, 0.7927, 0.8489], ["Mn", "1a", 0.0677, 0.9798, 0.4753], ["Mn", "1a", 0.5675, 0.4937, 0.4297], ["C", "1a", 0.0657, 0.7725, 0.9536], ["C", "1a", 0.3742, 0.7113, 0.9543], ["P", "1a", 0.5118, 0.0617, 0.2702], ["P", "1a", 0.9946, 0.4323, 0.634], ["O", "1a", 0.3051, 0.4273, 0.6077], ["O", "1a", 0.3602, 0.2651, 0.3323], ["O", "1a", 0.3764, 0.8314, 0.3441], ["O", "1a", 0.3859, 0.9317, 0.6387], ["O", "1a", 0.4677, 0.1018, 0.1133], ["O", "1a", 0.8192, 0.0399, 0.2979], ["O", "1a", 0.8501, 0.6786, 0.566], ["O", "1a", 0.866, 0.2495, 0.5646], ["O", "1a", 0.8974, 0.5665, 0.2661], ["O", "1a", 0.9373, 0.3821, 0.7911]], "relaxed_in": "r²SCAN+U+rVV10 (U = 1.7 eV on Mn)", "starting_structure": "a measured one from the Crystallography Open Database"}, "ground_state": {"method": "r²SCAN+U+rVV10", "program": "dft", "energy_above_hull_meV_per_atom": 42, "magnetic_order": "ferrimagnetic"}, "notes_on_the_results": {"notes": ["Elastic constants, with the atoms free and no field: C₁₁ = 88.0, C₁₂ = 42.9, C₁₃ = 40.9, C₂₂ = 101, C₂₃ = 43.0, C₃₃ = 86.2, C₄₄ = 13.0, C₅₅ = 19.0 and C₆₆ = 18.9 GPa, among others.", "The longitudinal e is largest in size along (x, y, z) = (0.61, 0.79, −0.08), at −0.35 C/m². Of that, +0.12 comes from the electrons with the atoms held, and −0.47 from the atoms' shifts.", "A plate's most nearly longitudinal thickness vibration has a coupling k² of up to 3.4%, with the plate's normal along (x, y, z) = (−0.70, −0.70, 0.14). Along it, the static permittivity with the cell held is 7.3, and the stiffness against stretching is 60 GPa. A shear thickness vibration's k² is up to 6.7%, with the normal along (x, y, z) = (−0.89, −0.32, 0.33). Its motion is along (x, y, z) = (−0.07, 0.99, −0.11), with an e of 0.32 C/m² in size and a stiffness at zero field of 20.1 GPa. The static permittivity along that normal is 7.8.", "In a film that its substrate holds in the plane, the transverse coefficient e₃₁,f, which is the charge on its faces for a stretch in the plane, is up to 0.44 C/m² in size, with the film's normal along (x, y, z) = (−0.97, 0.20, 0.15). With that normal, e₃₁,f is +0.44 C/m² for a stretch along (x, y, z) = (0.17, 0.97, −0.17), against +0.19 for one across that. Of the +0.44, −0.15 comes from the electrons with the atoms held, and +0.59 from the atoms' shifts. The harvesting figure e₃₁,f²/ε is up to 2.9 GPa, with the normal along (x, y, z) = (0.56, 0.81, 0.15), where e₃₁,f is 0.43 C/m² in size and the film's relative permittivity is 7.1.", "In size, the largest longitudinal d is 10.4 pC/N, along (x, y, z) = (0.66, 0.72, −0.23). The largest voltage coefficient g of a plate with electrodes on its faces, which is d over the free crystal's permittivity, both along its normal, is 150 mV m/N, along (x, y, z) = (0.64, 0.74, −0.22). The largest shear coefficient of any cut is 16.4 pC/N in size, with the field along (x, y, z) = (−0.94, −0.20, 0.28), and the shear in a plane that contains the field. The hydrostatic coefficient, which is the polarisation that an equal pressure on all sides gives, is 6.0 pC/N in size.", "For comparison, the crystal was relaxed again and calculated wholly in PBEsol, with a U of 3.9 eV on Mn, without dispersion forces. Its volume there is 2.8% larger. Its gap on the k-mesh is then 3.96 eV. That gives a largest longitudinal e of 0.38 C/m² and d of 12.9 pC/N. That relaxation, and any run in PBEsol with phonons or Berry phases, count in this record's times, but not in its values.", "The remaining notes are on the crystal's structure and ground state.", "Its opposed Mn moments are equal, as in an antiferromagnet, and it counts as ferrimagnetic only because no symmetry relates their sites."]}, "run_times": {"this_property": ["r²SCAN+U+rVV10 finite-difference Γ-point phonons with their ground state (32 atoms, 40 k-points, spin-polarised): 33 min on 16 vCPUs (Intel Xeon).", "r²SCAN+U+rVV10 single point with Berry-phase polarisation, 206 runs (32 atoms, spin-polarised): from 9 s (60 k-points) to 2.4 min (75 k-points) on 16 vCPUs, summing to 71 min.", "HSE06 single point (32 atoms, 12 k-points, spin-polarised): 71 s on 16 vCPUs (Intel Xeon).", "HSE06 DFPT permittivity and Born charges with their ground state (32 atoms, 12 k-points, further k-points of its own for the field's response, spin-polarised): 9.2 min on 16 vCPUs (Intel Xeon).", "PBEsol+U single point (32 atoms, 40 k-points, spin-polarised): 15 s on 16 vCPUs (Intel Xeon).", "PBEsol+U relaxation, 2 runs (32 atoms, spin-polarised): 20 s (40 k-points, 10 steps) and 78 s (144 k-points, 2 steps) on 16 vCPUs.", "PBEsol+U single point with band energies, 2 runs (32 atoms, 144 k-points, spin-polarised): 41 s (bands at 38 k-points) and 1.8 min (bands at 136 k-points) on 16 vCPUs (Intel Xeon).", "PBEsol+U DFPT Γ-point phonons, permittivity and Born charges with their ground state (32 atoms, 40 k-points, further k-points of its own for the field's response, spin-polarised): 5.5 min on 16 vCPUs (Intel Xeon).", "PBEsol+U single point with Berry-phase polarisation, 13 runs (32 atoms, 75 k-points, spin-polarised): 9 to 28 s each on 16 vCPUs, summing to 3.5 min.", "Together these used 34 vCPU-hours."]}}